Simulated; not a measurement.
{"formula": "Cu2Zn2Ga", "space_group": "C2/m", "property": "optical response and colour of a metal", "method": {"name": "r²SCAN", "program": "dft", "known_error": "In our tests on 21 metals, its reflectance near 633 nm missed the measured one by 4 percentage points in the median, but by 19 to 28 in copper, TiN and AuAl₂, and in an earlier test by 38 in VN."}, "notes": ["The spectrum is that of independent particles, without local fields or spin–orbit coupling. The free electrons' damping isn't calculated, but taken as 0.1 eV. The transitions between bands are smeared by 0.1 eV, and their lifetimes, which would smooth peaks and dips, are left out.", "A reflectance is a flat surface's at normal incidence, and the colour is that of its mirror reflection in daylight. They and ε are means over polarisations. The film is free-standing and has that mean ε, and the sunlight is AM1.5G. The sphere is far smaller than the wavelength, and a value for a range is a mean over photon energy.", "r²SCAN puts the filled d bands of Cu too high, so any transitions from them begin too low, in a true metal by some tenths of an eV.", "The lowest plasmon is taken as the first energy at which ε₁ rises through zero with an ε₂ under 2, or under 5 if that zero is sharp. The strongest peak of energy loss can lie far higher. Over 8 eV ε₁ often grazes zero, so the plasmon can be many eV wide, and another zero could have counted. Its energy hasn't been tested against measurement."], "values": {"unscreened_plasma_energy_of_free_electrons_eV": 8.55, "least_unscreened_plasma_energy_over_polarisations_eV": 8.06, "polarisation_of_plasmon_and_onset": "in the direction in which the crystal conducts best", "lowest_plasmon_eV": 14.28, "interband_onset_eV": null, "reflectance_percent": {"450 nm": 72, "550 nm": 74, "633 nm": 75, "650 nm": 75}, "permittivity_at_633_nm": {"ε1": -20, "ε2": 21}, "interband_ε2": {"0.5 eV": 59, "0.75 eV": 33, "1 eV": 28, "1.25 eV": 26, "1.5 eV": 26, "2 eV": 20, "3 eV": 8.9, "5 eV": 6.9}, "plasmonic_quality_−ε1/ε2_at_633_nm": 0.93, "colour_CIELAB": {"L*": 89, "a*": 0, "b*": 2, "C*": 2}, "sunlight_absorbed_by_an_opaque_piece_percent": 22, "daylight_through_a_10_nm_film_percent": 19, "width_of_hyperbolic_range_eV": 0.0, "absorption_of_a_small_sphere_in_water_um2_per_um3": {"400 to 700 nm": 12, "700 to 1350 nm": 2.7}, "mean_interband_ε2_from_800_to_2500_nm": 32}, "structure": {"cell": {"a": 8.16, "b": 3.738, "c": 5.869, "beta": 133.2}, "sites": [["Cu", "4i", 0.3997, 0, 0.2001], ["Zn", "4i", 0.1971, 0, 0.6019], ["Ga", "2a", 0, 0, 0]], "relaxed_in": "r²SCAN", "starting_structure": "a calculated one from the Alexandria database"}, "ground_state": {"method": "r²SCAN", "program": "dft", "energy_above_hull_meV_per_atom": 82, "magnetic_order": "none"}, "notes_on_the_results": {"notes": ["The free electrons' plasma energy is 8.55 eV (9.1 at 5° from c, 8.5 at 3° from b and 8.1 nearly perpendicular to the bc plane). The plasmon is given for light polarised in the direction in which the crystal conducts best. With the transitions between bands, the lowest plasmon lies at 14.28 eV, where that polarisation's ε₁ rises through zero and ε₂, with the free electrons' part, is 0.92.", "For light polarised in the direction in which the crystal conducts best, the ε₂ of the transitions between bands is already over 1 at 0.3 eV, the lowest energy that is looked at, so no onset is given. A clear window, in which it stays under 1 just above the plasmon, is looked for only where the plasmon lies under 5 eV.", "At 633 nm, by axis, ε is −28 + 18i at 14° from c, −20 + 20i along b and −11 + 26i at 30° from a. Depending on the polarisation, the reflectance runs from 67 to 82%, a contrast of 15 points.", "The absorption of a small sphere of it in water has no strong, clear peak between 0.5 and 5 eV, but rises to 70 μm² per μm³ by 5 eV. The sphere's plasmon needs ε₁ near −3.5 and a small ε₂.", "The remaining notes are on the crystal's structure and ground state.", "The crystal's relaxation began in space group P-1 with 5 atoms in the primitive cell, and ended within 0.03 Å of the higher symmetry of space group C2/m."]}, "run_times": {"this_property": ["r²SCAN single point with independent-particle optics (5 atoms, 1,080 k-points, 61 bands, k·p interpolation between the k-points): 36 s on 16 vCPUs (AMD EPYC)."]}}